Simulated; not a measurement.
{"formula": "Ti4SnSbN2", "space_group": "P-6m2", "property": "electric field gradients and quadrupole couplings", "method": {"name": "r²SCAN", "program": "dft", "known_error": "In our tests on 74 crystals, 83 quadrupole couplings of various elements lay typically 10% from the measured ones, and within 25% four times in five, though small ones can be far off."}, "notes": ["The gradients are for atoms at rest. Vzz is the tensor's principal value of largest size. A coupling is the size of eQVzz/h, for the isotope's tabulated quadrupole moment Q (Stone, IAEA, INDC(NDS)-0833, 2021). A site's number counts its element's sites in the structure's order.", "Spin–orbit coupling is left out, which can move the gradients at and beside Sn and Sb. In our tests it moved some heavy elements' by next to nothing, and Bi's in Bi₂Se₃ by over half."], "caution": "Some of these results are doubtful; see the notes after them.", "values": {"sites": {"Ti1": {"Vzz_1e21_V_per_m2": 1.67, "asymmetry": 0.0, "isotope": "49Ti", "quadrupole_coupling_size_MHz": 9.98, "highest_NQR_line_MHz": 2.14}, "Ti2": {"Vzz_1e21_V_per_m2": 1.9, "asymmetry": 0.0, "isotope": "49Ti", "quadrupole_coupling_size_MHz": 11.3, "highest_NQR_line_MHz": 2.43}, "Sn": {"Vzz_1e21_V_per_m2": -28.6, "asymmetry": 0.0}, "Sb": {"Vzz_1e21_V_per_m2": -21.1, "asymmetry": 0.0, "Vzz_axis": "along c", "isotope": "121Sb", "quadrupole_coupling_size_MHz": 277, "highest_NQR_line_MHz": 83.0}, "N": {"Vzz_1e21_V_per_m2": -0.43, "asymmetry": 0.0, "isotope": "14N", "quadrupole_coupling_size_MHz": 0.212, "highest_NQR_line_MHz": 0.159}}}, "structure": {"cell": {"a": 3.21, "c": 13.025}, "sites": [["Ti", "2g", 0, 0, 0.3329], ["Ti", "2h", "1/3", "2/3", 0.1769], ["Sn", "1a", 0, 0, 0], ["Sb", "1d", "1/3", "2/3", 0.5], ["N", "2i", "2/3", "1/3", 0.2544]], "relaxed_in": "r²SCAN", "starting_structure": "a calculated one from the Open Quantum Materials Database"}, "ground_state": {"method": "r²SCAN", "program": "dft", "energy_above_hull_meV_per_atom": 67, "magnetic_order": "none"}, "notes_on_the_results": {"notes": ["By Löwdin's projections, Sb's p orbital along the axis of Vzz holds 1.39 electrons, and the two across it 1.13 each on average. These counts move charge from anions to cations, so they compare only between sites with like neighbours, and to about 0.03 electron. In our tests such counts followed large changes of a gradient, but not always those of about 10%.", "At Ti1, Ti2, Sn and N, a coarser mesh of k-points may change the gradient by up to a quarter, or by 0.04 × 10²¹ V/m² where it is small."]}, "run_times": {"this_property": ["r²SCAN single point with electric field gradients (8 atoms, 4,375 k-points): 18 s on 16 vCPUs (AMD EPYC).", "r²SCAN single point with electric field gradients (8 atoms, 2,000 k-points): 31 s on 4 vCPUs (AMD EPYC).", "r²SCAN single point (8 atoms, 900 k-points): 26 s on 4 vCPUs (AMD EPYC).", "Together these used 8.6 vCPU-minutes."]}}